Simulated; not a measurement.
{"formula": "Hf2PdPt3", "space_group": "Pmc2_1", "property": "electric field gradients and quadrupole couplings", "method": {"name": "r²SCAN", "program": "our DFT code", "known_error": "These runs use's own PAW data, which differ from the ground state's."}, "notes": ["The gradients are for atoms at rest. Vzz is the tensor's principal value of largest size. A coupling is the size of eQVzz/h, for the isotope's tabulated quadrupole moment Q (Stone, IAEA, INDC(NDS)-0833, 2021). A site's number counts its element's sites in the structure's order.", "Spin–orbit coupling is left out, which can move the gradients at and beside Hf and Pt. In our tests it moved some heavy elements' by next to nothing, and Bi's in Bi₂Se₃ by over half."], "caution": "Some of these results are doubtful; see the notes after them.", "values": {"sites": {"Hf1": {"Vzz_1e21_V_per_m2": 7.32, "asymmetry": 0.35, "isotope": "177Hf", "quadrupole_coupling_size_MHz": 597, "highest_NQR_line_MHz": 126}, "Hf2": {"Vzz_1e21_V_per_m2": -8.07, "asymmetry": 0.12, "isotope": "177Hf", "quadrupole_coupling_size_MHz": 657, "highest_NQR_line_MHz": 141}, "Pd": {"Vzz_1e21_V_per_m2": -6.47, "asymmetry": 0.57, "isotope": "105Pd", "quadrupole_coupling_size_MHz": 103, "highest_NQR_line_MHz": 29.4}, "Pt1": {"Vzz_1e21_V_per_m2": -7.34, "asymmetry": 0.04, "Vzz_axis": "at 69° to its shortest bond (to Hf)"}, "Pt2": {"Vzz_1e21_V_per_m2": -5.97, "asymmetry": 0.14, "Vzz_axis": "at 88° to its shortest bond (to Hf)"}, "Pt3": {"Vzz_1e21_V_per_m2": -5.87, "asymmetry": 0.69, "Vzz_axis": "at 38° to its shortest bond (to Hf)"}}}, "structure": {"cell": {"a": 4.141, "b": 8.606, "c": 5.659}, "sites": [["Hf", "2a", 0, 0.1446, 0], ["Hf", "2b", 0.5, 0.3553, 0.3204], ["Pd", "2a", 0, 0.488, 0.0478], ["Pt", "2a", 0, 0.1806, 0.5056], ["Pt", "2b", 0.5, 0.0142, 0.2743], ["Pt", "2b", 0.5, 0.3235, 0.8163]], "relaxed_in": "r²SCAN", "starting_structure": "a calculated one from the Alexandria database"}, "ground_state": {"method": "r²SCAN", "program": "our DFT code", "energy_above_hull_meV_per_atom": 51, "magnetic_order": "none"}, "notes_on_the_results": {"notes": ["By Löwdin's projections in our DFT code, Pt1's d orbitals hold 8.92 electrons, and dxy + dx²−y² − (dxz + dyz)/2 − dz² is −0.03, with z along the axis of Vzz; Pt2's d orbitals hold 8.95 electrons, and dxy + dx²−y² − (dxz + dyz)/2 − dz² is −0.02, with z along the axis of Vzz; Pt3's d orbitals hold 8.93 electrons, and dxy + dx²−y² − (dxz + dyz)/2 − dz² is 0.00, with z along the axis of Vzz. These counts move charge from anions to cations, so they compare only between sites with like neighbours, and to about 0.03 electron. A positive imbalance makes Vzz more positive, but uneven p orbitals, which aren't counted, often outweigh it.", "The gradient at Pd, Pt1, Pt2 and Pt3 is what is left of large parts that cancel. In our repeats of gradients over 0.3 × 10²¹ V/m² that passed our other checks, our DFT code's and VASP's sizes differed by over a quarter at 3 of 36 sites of Pd.", "At Hf1, Hf2 and Pd, a coarser mesh of k-points may change the gradient by up to a quarter, or by 0.04 × 10²¹ V/m² where it is small.", "We haven't compared a gradient at Pt1, Pt2 and Pt3 with measurement, so the known error doesn't cover it."]}, "run_times": {"this_property": ["Our DFT code, r²SCAN single point with electric field gradients (12 atoms, 880 k-points): 4.8 min on 4 vCPUs (Intel Xeon).", "Our DFT code, r²SCAN single point with electric field gradients on a coarser k-mesh as a check (12 atoms, 432 k-points): 66 s on 4 vCPUs (Intel Xeon).", "Our DFT code, r²SCAN single point (12 atoms, 432 k-points): 3.5 min on 4 vCPUs (Intel Xeon).", "Together these used 38 vCPU-minutes."]}}